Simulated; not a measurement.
{"material": "ErGa₂ on GaN(000-1)", "family": "contacts to nitride semiconductors", "design": {"semiconductor": "GaN", "face": "(000-1)", "contact": "ErGa2"}, "name": "ErGa₂ on GaN(000-1)", "semiconductor": "GaN", "semiconductor_face": "(000-1)", "contact": "ErGa2", "contact_structure": "relaxed from COD 1525485", "contact_space_group": "P6/mmm", "spin": "none, so any magnetic order is left out", "terminating_element": null, "segregated_element": null, "method": "Periodic cells of alternating semiconductor and contact, each with two interfaces and its own orientation of the contact, which takes the strain. The learned potential PET-MAD chose each cell's endings and arrangement. Our DFT code then relaxed all but the semiconductor's middle in r²SCAN (PAW, 480 eV). That build's own runs of the bulk crystals set its energies and levels against tables of the crystals' lattices, energies of formation and HSE06 band edges. A barrier joins r²SCAN's Fermi level to the bulk's HSE06 band edges through the electrostatic potential in that middle, with spin–orbit coupling in the valence edge. It is the named face's, and the interface energy is the mean of that face's and the opposite one's. The interface energy is against the bulk semiconductor and the strained contact, whose strain energy is the learned potential's, at the chemical potentials given, which are in the middle of any range that is left free, and against the pure element for any added atoms. That with no reservoir has each cell at the potentials that favour it least, of those that the two crystals allow. A relaxation has settled once its forces are under 0.12 eV/Å and the next step promises under 0.03 eV, or once they are under 0.35 eV/Å and two steps have gained under 0.03 eV.", "check_against_measurements": {"summary": "This method failed its comparison with measurements on such contacts. Against published electron barriers of 13 contacts on GaN and AlN, it was 1.16 eV off (root mean square), though studies of n-type and p-type layers differ by more than that among themselves. Within one study, the difference between two contacts was 1.00 eV off, which is worse than the 0.42 eV of predicting none. AlGaN₂, BN, most compounds and interface energies are unchecked. That comparison came before the search was made to favour stoichiometric faces, and a rerun of most of its cases was still worse than predicting none. The calculated gaps of GaN and AlN are 3.15 and 5.61 eV, against a measured 3.43 (Liu et al., MRS Proceedings) and 6.02 (Physical Review B 82, 075208, 2010). So these values are this method's, and aren't known to be a real contact's.", "properties": {}}, "notes": ["on this polar face the barrier is rough, as the potential's slope in the semiconductor's middle is followed in a straight line to the face", "the 4f electrons of Er are held in the core, as for a trivalent atom", "every interface is clean and at 0 K; the search lets the outer 3 to 4 Å of each crystal mix, which for a reactive metal can take up most or all of the contact, as that may be only 11 Å thick", "the search is short and can miss the lowest arrangement, and the barriers have no image lowering or band bending", "the k-mesh is shifted to leave out the zone's centre, so states at a band's very edge aren't sampled; a negative barrier means that the Fermi level lies in the band, and its size is rough", "VASP supplied the band edges' small steps from the k-mesh to the true extrema, and the spin–orbit shift", "the learned potential was given Y in place of Er", "in choosing the cells, any more or less N than a stoichiometric face has was priced at whichever end of the semiconductor's range of chemical potentials favours it least", "the search could add or remove outer atoms, so the element that meets the contact needn't be the one that usually ends this face"], "electron_barrier_eV": 1.19, "hole_barrier_eV": 1.96, "hse06_band_gap_eV": 3.15, "interface_energy_J_per_m2": 1.08, "interface_energy_with_no_reservoir_J_per_m2": 1.86, "values_are": "means over the cells", "cells_without_a_result": 0, "barrier_standard_error_eV": 0.58, "barrier_standard_error_is": "from these cells' scatter", "chemical_potentials_against_the_elements_eV": {"Ga": -0.54, "N": -0.76, "Er": -1.08}, "cells": [{"contact_face": "(0001)", "contact_strains_percent": [1.6, 1.6], "area_angstrom2": 61.6, "formula": "Er16Ga79N59", "electron_barrier_eV": 1.77, "hole_barrier_eV": 1.38, "interface_energy_J_per_m2": 0.94, "rough_electron_barrier_at_the_opposite_face_eV": null, "depth_of_the_deepest_atom_whose_bonding_differs_from_the_bulks_angstrom": 5.1, "k_mesh": [4, 4, 1], "largest_force_eV_per_angstrom": 0.151, "relaxation_settled": true, "thickest_mixed_layer_angstrom": 0.0, "contact_atoms": 40, "contact_atoms_over_3.6_angstrom_from_the_semiconductors": 26, "structure_from_the_learned_potential": {"lattice_angstrom": [[6.377, 5.523, 0.0], [-7.971, 2.761, 0.0], [-0.905, -1.56, 36.129]], "species": ["Ga", "Ga", "Ga", "Ga", "Ga", "Ga", "Ga", "Ga", "Er", "Er", "N", "N", "Er", "Er", "N", "Ga", "Ga", "N", "N", "Ga", "N", "N", "N", "N", "Ga", "Ga", "Ga", "N", "Ga", "Ga", "Ga", "Ga", "Ga", "Ga", "Ga", "Ga", "N", "N", "N", "N", "N", "N", "N", "Ga", "Ga", "Ga", "Ga", "Ga", "Ga", "Ga", "N", "N", "N", "N", "N", "N", "N", "Ga", "Ga", "Ga", "Ga", "Ga", "Ga", "Ga", "N", "N", "N", "N", "N", "N", "N", "Ga", "Ga", "Ga", "Ga", "Ga", "Ga", "Ga", "N", "N", "N", "N", "N", "N", "N", "Ga", "Ga", "Ga", "Ga", "Ga", "Ga", "Ga", "N", "N", "N", "N", "N", "N", "N", "Ga", "Ga", "Ga", "Ga", "Ga", "Ga", "Ga", "N", "N", "N", "N", "N", "N", "N", "Ga", "Ga", "Ga", "Ga", "Ga", "Ga", "N", "N", "N", "N", "N", "N", "N", "Er", "Er", "Er", "Er", "Ga", "Ga", "Ga", "Ga", "Ga", "Ga", "Ga", "Ga", "Er", "Er", "Er", "Er", "Ga", "Ga", "Ga", "Ga", "Ga", "Ga", "Ga", "Ga", "Er", "Er", "Er", "Er"], "cartesian_positions_angstrom": [[0.126, 3.83, -13.562], [-2.993, 1.052, -13.481], [-3.884, 5.289, -13.437], [-7.105, 2.504, -13.499], [0.927, 6.19, -13.171], [1.706, 1.989, -13.081], [-2.271, 3.392, -13.576], [4.942, 4.758, -12.846], [-4.547, 2.91, -11.199], [2.202, 4.398, -11.034], [0.928, 6.296, -10.968], [-2.504, 3.521, -10.419], [-0.928, 2.017, -10.959], [-1.132, 5.234, -11.047], [0.365, 3.523, -10.106], [1.442, 6.363, -8.95], [-3.061, 3.618, -8.547], [-4.816, 2.778, -8.929], [3.169, 5.345, -9.155], [0.078, 3.514, -8.216], [-3.194, 5.45, -7.617], [-1.641, 2.645, -7.568], [0.09, 5.491, -7.702], [0.008, 0.015, -7.519], [3.198, 3.864, -7.836], [-6.036, 3.502, -7.638], [-1.929, 0.678, -7.752], [1.679, 2.722, -7.43], [-1.568, 6.432, -7.772], [-4.848, 2.773, -5.577], [-3.202, 5.456, -5.516], [-1.615, 2.766, -5.554], [0.091, 5.525, -5.573], [-0.013, 0.025, -5.459], [1.588, 2.771, -5.455], [3.245, 5.509, -5.584], [-6.43, 3.708, -4.808], [3.214, 3.661, -4.869], [-3.209, 3.648, -4.893], [-1.573, 6.414, -4.973], [-1.58, 0.946, -4.851], [-0.018, 3.707, -4.923], [1.636, 6.441, -4.907], [-6.377, 3.682, -2.917], [3.188, 3.682, -2.917], [-3.188, 3.682, -2.917], [-1.594, 6.443, -2.917], [-1.594, 0.92, -2.917], [0.0, 3.682, -2.917], [1.594, 6.443, -2.917], [-4.783, 2.761, -2.277], [-3.188, 5.522, -2.277], [-1.594, 2.761, -2.277], [0.0, 5.522, -2.277], [0.0, 0.0, -2.277], [1.594, 2.761, -2.277], [3.188, 5.522, -2.277], [-4.783, 2.761, -0.32], [-3.188, 5.522, -0.32], [-1.594, 2.761, -0.32], [0.0, 5.522, -0.32], [0.0, 0.0, -0.32], [1.594, 2.761, -0.32], [3.188, 5.522, -0.32], [-6.377, 3.682, 0.32], [3.188, 3.682, 0.32], [-3.188, 3.682, 0.32], [-1.594, 6.443, 0.32], [-1.594, 0.92, 0.32], [0.0, 3.682, 0.32], [1.594, 6.443, 0.32], [-6.377, 3.682, 2.277], [3.188, 3.682, 2.277], [-3.188, 3.682, 2.277], [-1.594, 6.443, 2.277], [-1.594, 0.92, 2.277], [0.0, 3.682, 2.277], [1.594, 6.443, 2.277], [-4.783, 2.761, 2.917], [-3.188, 5.522, 2.917], [-1.594, 2.761, 2.917], [0.0, 5.522, 2.917], [0.0, 0.0, 2.917], [1.594, 2.761, 2.917], [3.188, 5.522, 2.917], [-4.786, 2.766, 4.873], [-3.192, 5.529, 4.868], [-1.59, 2.766, 4.873], [-0.0, 5.52, 4.868], [0.006, 0.005, 4.868], [1.595, 2.764, 4.878], [3.19, 5.521, 4.873], [-6.378, 3.678, 5.502], [3.195, 3.686, 5.502], [-3.188, 3.688, 5.509], [-1.594, 6.445, 5.507], [-1.591, 0.92, 5.509], [-0.005, 3.689, 5.502], [1.59, 6.443, 5.509], [-1.594, 6.446, 7.446], [-1.589, 0.91, 7.456], [-3.179, 3.697, 7.456], [1.58, 6.449, 7.455], [-6.369, 3.748, 7.469], [0.05, 3.647, 7.468], [3.13, 3.661, 7.47], [1.593, 2.764, 8.101], [3.182, 5.523, 8.07], [-1.588, 2.761, 8.071], [-4.783, 2.772, 8.071], [-7.948, 2.751, 8.109], [-3.189, 5.553, 8.109], [-0.023, 5.512, 8.109], [-4.748, 2.797, 9.988], [3.145, 5.542, 9.987], [-1.582, 2.721, 9.988], [-7.897, 2.8, 10.022], [-3.253, 5.574, 10.023], [-0.007, 5.446, 10.023], [-1.568, 0.919, 10.647], [-3.196, 3.712, 10.646], [1.577, 6.428, 10.648], [-1.593, 6.446, 10.994], [-0.265, 3.787, 10.944], [-6.331, 3.406, 10.943], [3.409, 3.867, 10.942], [1.596, 2.768, 11.636], [4.727, 5.041, 12.365], [-1.941, 4.34, 12.365], [0.404, 7.2, 12.364], [-0.807, 2.329, 14.675], [-4.794, 3.655, 14.682], [2.426, 5.06, 14.673], [-1.588, 6.445, 14.794], [-3.185, 1.841, 14.553], [0.054, 4.623, 14.732], [-3.99, 5.93, 14.739], [-7.207, 3.259, 14.744], [-2.388, 4.13, 16.705], [1.597, 2.772, 16.685], [0.822, 6.904, 16.709], [4.773, 5.54, 16.7], [-0.793, 2.313, 18.589], [-4.778, 3.679, 18.641], [2.394, 5.065, 18.614], [-1.58, 6.44, 18.636], [0.009, 4.599, 18.951], [-3.981, 5.982, 18.842], [-3.179, 1.844, 18.869], [-7.17, 3.232, 18.835], [-2.411, 4.202, 20.831], [1.634, 2.755, 20.815], [0.768, 6.912, 20.838], [4.824, 5.483, 20.761]]}, "structure_relaxed_in_r2scan": {"lattice_angstrom": [[6.377, 5.523, 0.0], [-7.971, 2.761, 0.0], [-0.964, -1.553, 35.76]], "species": ["Ga", "Ga", "Ga", "Ga", "Ga", "Ga", "Ga", "Ga", "Er", "Er", "N", "N", "Er", "Er", "N", "Ga", "Ga", "N", "N", "Ga", "N", "N", "N", "N", "Ga", "Ga", "Ga", "N", "Ga", "Ga", "Ga", "Ga", "Ga", "Ga", "Ga", "Ga", "N", "N", "N", "N", "N", "N", "N", "Ga", "Ga", "Ga", "Ga", "Ga", "Ga", "Ga", "N", "N", "N", "N", "N", "N", "N", "Ga", "Ga", "Ga", "Ga", "Ga", "Ga", "Ga", "N", "N", "N", "N", "N", "N", "N", "Ga", "Ga", "Ga", "Ga", "Ga", "Ga", "Ga", "N", "N", "N", "N", "N", "N", "N", "Ga", "Ga", "Ga", "Ga", "Ga", "Ga", "Ga", "N", "N", "N", "N", "N", "N", "N", "Ga", "Ga", "Ga", "Ga", "Ga", "Ga", "Ga", "N", "N", "N", "N", "N", "N", "N", "Ga", "Ga", "Ga", "Ga", "Ga", "Ga", "N", "N", "N", "N", "N", "N", "N", "Er", "Er", "Er", "Er", "Ga", "Ga", "Ga", "Ga", "Ga", "Ga", "Ga", "Ga", "Er", "Er", "Er", "Er", "Ga", "Ga", "Ga", "Ga", "Ga", "Ga", "Ga", "Ga", "Er", "Er", "Er", "Er"], "cartesian_positions_angstrom": [[0.182, 3.818, -13.481], [-2.933, 1.035, -13.398], [-3.827, 5.302, -13.351], [-7.072, 2.518, -13.406], [0.983, 6.19, -13.07], [1.78, 1.99, -13.003], [-2.221, 3.39, -13.476], [5.007, 4.758, -12.654], [-4.501, 2.892, -11.194], [2.222, 4.422, -10.975], [0.946, 6.286, -10.929], [-2.47, 3.5, -10.413], [-0.887, 2.037, -10.984], [-1.099, 5.193, -11.015], [0.388, 3.53, -10.111], [1.428, 6.404, -8.94], [-3.057, 3.619, -8.557], [-4.815, 2.821, -8.979], [3.156, 5.362, -9.113], [0.076, 3.516, -8.231], [-3.199, 5.459, -7.609], [-1.644, 2.643, -7.56], [0.072, 5.492, -7.7], [-0.005, 0.021, -7.527], [3.191, 3.867, -7.818], [-6.011, 3.505, -7.646], [-1.906, 0.69, -7.789], [1.674, 2.733, -7.428], [-1.577, 6.438, -7.794], [-4.856, 2.772, -5.594], [-3.202, 5.452, -5.522], [-1.62, 2.762, -5.554], [0.081, 5.525, -5.582], [-0.009, 0.022, -5.468], [1.582, 2.761, -5.458], [3.242, 5.508, -5.57], [-6.438, 3.709, -4.797], [3.209, 3.655, -4.866], [-3.211, 3.648, -4.892], [-1.577, 6.417, -4.968], [-1.581, 0.943, -4.85], [-0.023, 3.704, -4.923], [1.63, 6.435, -4.905], [-6.377, 3.682, -2.917], [3.188, 3.682, -2.917], [-3.188, 3.682, -2.917], [-1.594, 6.443, -2.917], [-1.594, 0.92, -2.917], [0.0, 3.682, -2.917], [1.594, 6.443, -2.917], [-4.783, 2.761, -2.277], [-3.188, 5.522, -2.277], [-1.594, 2.761, -2.277], [0.0, 5.522, -2.277], [0.0, 0.0, -2.277], [1.594, 2.761, -2.277], [3.188, 5.522, -2.277], [-4.783, 2.761, -0.32], [-3.188, 5.522, -0.32], [-1.594, 2.761, -0.32], [0.0, 5.522, -0.32], [0.0, 0.0, -0.32], [1.594, 2.761, -0.32], [3.188, 5.522, -0.32], [-6.377, 3.682, 0.32], [3.188, 3.682, 0.32], [-3.188, 3.682, 0.32], [-1.594, 6.443, 0.32], [-1.594, 0.92, 0.32], [0.0, 3.682, 0.32], [1.594, 6.443, 0.32], [-6.377, 3.682, 2.277], [3.188, 3.682, 2.277], [-3.188, 3.682, 2.277], [-1.594, 6.443, 2.277], [-1.594, 0.92, 2.277], [0.0, 3.682, 2.277], [1.594, 6.443, 2.277], [-4.783, 2.761, 2.917], [-3.188, 5.522, 2.917], [-1.594, 2.761, 2.917], [0.0, 5.522, 2.917], [0.0, 0.0, 2.917], [1.594, 2.761, 2.917], [3.188, 5.522, 2.917], [-4.784, 2.762, 4.879], [-3.189, 5.526, 4.874], [-1.589, 2.764, 4.879], [0.0, 5.519, 4.873], [0.007, 0.001, 4.874], [1.597, 2.762, 4.886], [3.192, 5.519, 4.879], [-6.376, 3.674, 5.498], [3.2, 3.684, 5.498], [-3.186, 3.687, 5.513], [-1.592, 6.444, 5.513], [-1.587, 0.919, 5.512], [-0.004, 3.688, 5.498], [1.593, 6.441, 5.512], [-1.59, 6.444, 7.46], [-1.584, 0.906, 7.466], [-3.173, 3.694, 7.466], [1.583, 6.446, 7.466], [-6.364, 3.744, 7.474], [0.054, 3.644, 7.473], [3.136, 3.658, 7.474], [1.598, 2.762, 8.08], [3.184, 5.52, 8.075], [-1.581, 2.756, 8.077], [-4.777, 2.771, 8.076], [-7.942, 2.749, 8.119], [-3.184, 5.55, 8.117], [-0.019, 5.508, 8.118], [-4.738, 2.807, 10.0], [3.136, 5.533, 9.998], [-1.566, 2.706, 10.0], [-7.884, 2.824, 10.04], [-3.273, 5.562, 10.038], [0.017, 5.422, 10.038], [-1.572, 0.903, 10.658], [-3.174, 3.705, 10.656], [1.576, 6.436, 10.656], [-1.588, 6.444, 11.04], [-0.224, 3.754, 10.96], [-6.314, 3.449, 10.957], [3.37, 3.847, 10.949], [1.604, 2.763, 11.732], [4.722, 4.989, 12.32], [-1.898, 4.336, 12.326], [0.38, 7.223, 12.318], [-0.812, 2.33, 14.58], [-4.805, 3.657, 14.607], [2.421, 5.061, 14.584], [-1.596, 6.444, 14.778], [-3.193, 1.844, 14.468], [0.043, 4.622, 14.688], [-4.006, 5.932, 14.646], [-7.225, 3.255, 14.64], [-2.416, 4.099, 16.572], [1.588, 2.762, 16.544], [0.852, 6.916, 16.568], [4.745, 5.557, 16.546], [-0.806, 2.309, 18.474], [-4.799, 3.681, 18.492], [2.394, 5.063, 18.427], [-1.589, 6.443, 18.546], [0.01, 4.595, 18.722], [-3.992, 5.978, 18.646], [-3.198, 1.839, 18.68], [-7.187, 3.237, 18.646], [-2.418, 4.206, 20.612], [1.646, 2.761, 20.607], [0.773, 6.908, 20.596], [4.787, 5.482, 20.533]]}}, {"contact_face": "(11-20)", "contact_strains_percent": [4.1, 1.6], "area_angstrom2": 61.6, "formula": "Er15Ga84N64", "electron_barrier_eV": 0.61, "hole_barrier_eV": 2.54, "interface_energy_J_per_m2": 1.23, "rough_electron_barrier_at_the_opposite_face_eV": null, "k_mesh": [4, 4, 1], "largest_force_eV_per_angstrom": 0.053, "relaxation_settled": true, "thickest_mixed_layer_angstrom": 1.4, "contact_atoms": 37, "contact_atoms_over_3.6_angstrom_from_the_semiconductors": 24, "structure_from_the_learned_potential": {"lattice_angstrom": [[6.377, 5.523, 0.0], [-7.971, 2.761, 0.0], [-0.157, -2.508, 36.885]], "species": ["Er", "Ga", "Ga", "Ga", "Ga", "Er", "N", "Er", "Er", "Ga", "N", "Ga", "Ga", "N", "N", "N", "N", "N", "N", "Ga", "Ga", "Ga", "Ga", "Ga", "Ga", "Ga", "N", "Ga", "N", "N", "N", "N", "N", "N", "Ga", "Ga", "Ga", "Ga", "Ga", "Ga", "Ga", "Ga", "Ga", "N", "N", "N", "N", "N", "N", "N", "Ga", "Ga", "Ga", "Ga", "Ga", "Ga", "Ga", "N", "N", "N", "N", "N", "N", "N", "Ga", "Ga", "Ga", "Ga", "Ga", "Ga", "Ga", "N", "N", "N", "N", "N", "N", "N", "Ga", "Ga", "Ga", "Ga", "Ga", "Ga", "Ga", "N", "N", "N", "N", "N", "N", "N", "Ga", "Ga", "Ga", "Ga", "Ga", "Ga", "Ga", "N", "N", "N", "N", "N", "N", "N", "Ga", "Ga", "Ga", "Ga", "Ga", "Ga", "Ga", "N", "N", "N", "N", "N", "N", "N", "Ga", "Ga", "Ga", "Ga", "Ga", "Ga", "Ga", "N", "N", "N", "N", "N", "N", "N", "Er", "Er", "Er", "Ga", "Ga", "Ga", "Ga", "Ga", "Ga", "Er", "Er", "Ga", "Ga", "Ga", "Ga", "Er", "Er", "Ga", "Ga", "Ga", "Ga", "Er", "Er", "Ga", "Ga", "Ga", "Ga", "Er", "Er"], "cartesian_positions_angstrom": [[-0.199, 2.893, -13.746], [-1.696, 7.942, -13.443], [-3.166, 3.638, -13.823], [-0.254, 5.894, -13.454], [2.85, 2.545, -13.481], [3.327, 5.995, -13.8], [-2.168, 2.394, -12.658], [-5.448, 2.714, -12.253], [-3.191, 5.644, -11.24], [0.009, 5.517, -10.824], [1.578, 6.414, -10.05], [1.641, 2.772, -10.776], [-1.718, 2.659, -10.782], [-6.36, 3.669, -10.11], [-0.038, 3.634, -10.243], [3.113, 3.722, -10.025], [-1.497, 6.506, -10.074], [-1.622, 0.892, -10.034], [-3.15, 3.702, -10.014], [3.154, 5.505, -10.891], [-0.071, 0.036, -10.75], [-4.708, 2.744, -9.653], [-0.004, 3.66, -8.189], [3.205, 3.669, -8.122], [-1.578, 6.468, -8.141], [-3.035, 3.786, -8.022], [3.201, 5.49, -7.434], [-1.626, 0.904, -8.105], [-4.779, 2.76, -7.612], [-8.001, 2.756, -7.452], [1.584, 2.791, -7.48], [-0.045, 5.469, -7.475], [-3.165, 5.578, -7.444], [-1.55, 2.74, -7.464], [-6.489, 3.739, -8.02], [1.582, 6.277, -8.018], [-4.778, 2.76, -5.502], [-3.186, 5.541, -5.485], [-1.574, 2.752, -5.495], [-0.019, 5.506, -5.499], [-0.008, -0.008, -5.488], [1.592, 2.778, -5.501], [3.198, 5.515, -5.48], [-6.371, 3.682, -4.912], [3.184, 3.678, -4.874], [-3.186, 3.678, -4.912], [-1.591, 6.443, -4.874], [-1.593, 0.919, -4.874], [0.002, 3.679, -4.872], [1.585, 6.443, -4.911], [-6.377, 3.682, -2.917], [3.188, 3.682, -2.917], [-3.188, 3.682, -2.917], [-1.594, 6.443, -2.917], [-1.594, 0.92, -2.917], [0.0, 3.682, -2.917], [1.594, 6.443, -2.917], [-4.783, 2.761, -2.277], [-3.188, 5.522, -2.277], [-1.594, 2.761, -2.277], [0.0, 5.522, -2.277], [0.0, 0.0, -2.277], [1.594, 2.761, -2.277], [3.188, 5.522, -2.277], [-4.783, 2.761, -0.32], [-3.188, 5.522, -0.32], [-1.594, 2.761, -0.32], [0.0, 5.522, -0.32], [0.0, 0.0, -0.32], [1.594, 2.761, -0.32], [3.188, 5.522, -0.32], [-6.377, 3.682, 0.32], [3.188, 3.682, 0.32], [-3.188, 3.682, 0.32], [-1.594, 6.443, 0.32], [-1.594, 0.92, 0.32], [0.0, 3.682, 0.32], [1.594, 6.443, 0.32], [-6.377, 3.682, 2.277], [3.188, 3.682, 2.277], [-3.188, 3.682, 2.277], [-1.594, 6.443, 2.277], [-1.594, 0.92, 2.277], [0.0, 3.682, 2.277], [1.594, 6.443, 2.277], [-4.783, 2.761, 2.917], [-3.188, 5.522, 2.917], [-1.594, 2.761, 2.917], [0.0, 5.522, 2.917], [0.0, 0.0, 2.917], [1.594, 2.761, 2.917], [3.188, 5.522, 2.917], [-4.78, 2.763, 4.86], [-3.192, 5.524, 4.862], [-1.593, 2.769, 4.86], [0.0, 5.53, 4.864], [0.007, 0.002, 4.86], [1.599, 2.761, 4.858], [3.182, 5.524, 4.861], [-6.37, 3.686, 5.524], [3.186, 3.684, 5.521], [-3.192, 3.683, 5.517], [-1.602, 6.445, 5.514], [-1.594, 0.92, 5.488], [0.009, 3.684, 5.504], [1.592, 6.45, 5.524], [-1.587, 0.917, 7.41], [0.023, 3.691, 7.436], [3.186, 3.683, 7.46], [-1.619, 6.445, 7.452], [-6.347, 3.686, 7.465], [-3.213, 3.676, 7.458], [1.584, 6.463, 7.469], [-1.58, 2.759, 8.039], [-0.022, 5.526, 8.082], [0.006, 0.022, 8.081], [3.199, 5.532, 8.088], [-3.212, 5.511, 8.126], [1.6, 2.766, 8.151], [-4.782, 2.76, 8.178], [-1.53, 2.759, 9.923], [-0.115, 5.584, 10.001], [0.041, 0.064, 9.994], [3.199, 5.598, 9.997], [-3.22, 5.437, 10.063], [1.622, 2.739, 10.09], [-4.74, 2.71, 10.179], [-1.68, 6.498, 10.67], [1.556, 6.364, 10.714], [-0.018, 3.703, 10.78], [-3.108, 3.622, 10.758], [-6.339, 3.676, 10.779], [-1.588, 0.957, 10.803], [3.194, 3.76, 10.872], [1.418, 4.709, 12.252], [5.014, 4.581, 12.291], [-2.062, 2.836, 12.665], [-6.672, 3.597, 12.756], [0.085, 6.552, 14.198], [3.108, 6.254, 14.537], [-2.156, 5.431, 14.696], [-4.666, 3.031, 14.599], [-0.122, 3.781, 14.816], [2.952, 3.228, 15.215], [-0.111, 0.513, 15.24], [0.647, 2.88, 17.04], [3.757, 5.597, 16.897], [-5.684, 3.679, 16.96], [-2.635, 6.416, 17.012], [0.602, 6.042, 17.118], [-2.519, 3.227, 16.942], [-1.774, 5.525, 19.096], [-4.904, 2.85, 19.113], [-0.239, 3.643, 19.158], [3.011, 6.519, 18.982], [-0.129, 0.458, 19.021], [2.97, 3.293, 19.137], [3.88, 5.636, 20.993], [0.616, 2.794, 21.275], [-2.481, 6.479, 21.203], [-5.762, 3.714, 21.204], [-2.59, 3.335, 21.182], [0.654, 5.964, 21.08]]}, "structure_relaxed_in_r2scan": {"lattice_angstrom": [[6.377, 5.523, 0.0], [-7.971, 2.761, 0.0], [-0.017, -2.525, 36.693]], "species": ["Er", "Ga", "Ga", "Ga", "Ga", "Er", "N", "Er", "Er", "Ga", "N", "Ga", "Ga", "N", "N", "N", "N", "N", "N", "Ga", "Ga", "Ga", "Ga", "Ga", "Ga", "Ga", "N", "Ga", "N", "N", "N", "N", "N", "N", "Ga", "Ga", "Ga", "Ga", "Ga", "Ga", "Ga", "Ga", "Ga", "N", "N", "N", "N", "N", "N", "N", "Ga", "Ga", "Ga", "Ga", "Ga", "Ga", "Ga", "N", "N", "N", "N", "N", "N", "N", "Ga", "Ga", "Ga", "Ga", "Ga", "Ga", "Ga", "N", "N", "N", "N", "N", "N", "N", "Ga", "Ga", "Ga", "Ga", "Ga", "Ga", "Ga", "N", "N", "N", "N", "N", "N", "N", "Ga", "Ga", "Ga", "Ga", "Ga", "Ga", "Ga", "N", "N", "N", "N", "N", "N", "N", "Ga", "Ga", "Ga", "Ga", "Ga", "Ga", "Ga", "N", "N", "N", "N", "N", "N", "N", "Ga", "Ga", "Ga", "Ga", "Ga", "Ga", "Ga", "N", "N", "N", "N", "N", "N", "N", "Er", "Er", "Er", "Ga", "Ga", "Ga", "Ga", "Ga", "Ga", "Er", "Er", "Ga", "Ga", "Ga", "Ga", "Er", "Er", "Ga", "Ga", "Ga", "Ga", "Er", "Er", "Ga", "Ga", "Ga", "Ga", "Er", "Er"], "cartesian_positions_angstrom": [[-0.317, 2.906, -13.76], [-1.893, 7.933, -13.427], [-3.305, 3.602, -13.739], [-0.326, 5.937, -13.419], [2.78, 2.595, -13.466], [3.181, 6.076, -13.713], [-2.154, 2.424, -12.63], [-5.733, 2.866, -12.3], [-3.196, 5.629, -11.212], [0.008, 5.548, -10.861], [1.578, 6.392, -10.0], [1.65, 2.798, -10.852], [-1.695, 2.67, -10.777], [-6.366, 3.672, -10.1], [-0.027, 3.655, -10.217], [3.134, 3.7, -10.013], [-1.521, 6.502, -10.058], [-1.636, 0.912, -9.989], [-3.129, 3.72, -9.99], [3.158, 5.502, -10.893], [-0.14, 0.031, -10.771], [-4.687, 2.73, -9.785], [0.001, 3.668, -8.212], [3.197, 3.671, -8.13], [-1.581, 6.467, -8.15], [-3.057, 3.777, -8.034], [3.196, 5.494, -7.413], [-1.623, 0.91, -8.092], [-4.779, 2.767, -7.588], [-7.987, 2.761, -7.442], [1.579, 2.784, -7.47], [-0.038, 5.477, -7.459], [-3.169, 5.573, -7.427], [-1.553, 2.755, -7.448], [-6.477, 3.738, -8.082], [1.584, 6.296, -8.037], [-4.78, 2.764, -5.536], [-3.185, 5.54, -5.492], [-1.574, 2.758, -5.501], [-0.015, 5.506, -5.508], [0.0, -0.005, -5.499], [1.59, 2.771, -5.515], [3.194, 5.516, -5.483], [-6.367, 3.683, -4.892], [3.183, 3.677, -4.861], [-3.188, 3.678, -4.893], [-1.589, 6.444, -4.86], [-1.589, 0.921, -4.863], [0.005, 3.68, -4.858], [1.586, 6.45, -4.893], [-6.377, 3.682, -2.917], [3.188, 3.682, -2.917], [-3.188, 3.682, -2.917], [-1.594, 6.443, -2.917], [-1.594, 0.92, -2.917], [0.0, 3.682, -2.917], [1.594, 6.443, -2.917], [-4.783, 2.761, -2.277], [-3.188, 5.522, -2.277], [-1.594, 2.761, -2.277], [0.0, 5.522, -2.277], [0.0, 0.0, -2.277], [1.594, 2.761, -2.277], [3.188, 5.522, -2.277], [-4.783, 2.761, -0.32], [-3.188, 5.522, -0.32], [-1.594, 2.761, -0.32], [0.0, 5.522, -0.32], [0.0, 0.0, -0.32], [1.594, 2.761, -0.32], [3.188, 5.522, -0.32], [-6.377, 3.682, 0.32], [3.188, 3.682, 0.32], [-3.188, 3.682, 0.32], [-1.594, 6.443, 0.32], [-1.594, 0.92, 0.32], [0.0, 3.682, 0.32], [1.594, 6.443, 0.32], [-6.377, 3.682, 2.277], [3.188, 3.682, 2.277], [-3.188, 3.682, 2.277], [-1.594, 6.443, 2.277], [-1.594, 0.92, 2.277], [0.0, 3.682, 2.277], [1.594, 6.443, 2.277], [-4.783, 2.761, 2.917], [-3.188, 5.522, 2.917], [-1.594, 2.761, 2.917], [0.0, 5.522, 2.917], [0.0, 0.0, 2.917], [1.594, 2.761, 2.917], [3.188, 5.522, 2.917], [-4.78, 2.759, 4.872], [-3.193, 5.518, 4.872], [-1.594, 2.765, 4.871], [-0.002, 5.524, 4.877], [0.005, -0.001, 4.872], [1.596, 2.758, 4.869], [3.182, 5.521, 4.873], [-6.369, 3.683, 5.51], [3.186, 3.679, 5.504], [-3.189, 3.678, 5.512], [-1.604, 6.442, 5.504], [-1.594, 0.921, 5.482], [0.006, 3.679, 5.503], [1.591, 6.445, 5.51], [-1.588, 0.923, 7.423], [0.014, 3.684, 7.457], [3.186, 3.673, 7.46], [-1.624, 6.438, 7.461], [-6.344, 3.681, 7.47], [-3.203, 3.668, 7.476], [1.581, 6.453, 7.474], [-1.58, 2.755, 8.063], [-0.026, 5.524, 8.065], [0.008, 0.016, 8.052], [3.198, 5.522, 8.052], [-3.214, 5.505, 8.113], [1.602, 2.762, 8.128], [-4.777, 2.751, 8.149], [-1.526, 2.744, 9.993], [-0.12, 5.58, 10.007], [0.037, 0.051, 9.982], [3.202, 5.578, 9.983], [-3.229, 5.444, 10.086], [1.624, 2.744, 10.091], [-4.74, 2.703, 10.178], [-1.694, 6.5, 10.638], [1.561, 6.358, 10.669], [0.005, 3.718, 10.741], [-3.118, 3.62, 10.758], [-6.34, 3.672, 10.734], [-1.585, 0.923, 10.751], [3.194, 3.763, 10.845], [1.42, 4.727, 12.234], [5.016, 4.636, 12.298], [-2.24, 2.947, 12.782], [-6.648, 3.561, 12.718], [-0.049, 6.599, 13.97], [3.23, 6.141, 14.42], [-2.16, 5.43, 14.654], [-4.725, 2.875, 14.632], [-0.122, 3.801, 14.724], [2.979, 3.142, 15.105], [-0.099, 0.628, 15.177], [0.633, 2.91, 16.94], [3.709, 5.535, 16.791], [-5.66, 3.749, 16.925], [-2.522, 6.514, 16.908], [0.613, 6.051, 16.913], [-2.527, 3.269, 16.858], [-1.855, 5.482, 18.984], [-5.035, 2.746, 19.03], [-0.157, 3.762, 19.042], [3.093, 6.634, 18.845], [-0.139, 0.488, 18.898], [3.018, 3.292, 18.979], [3.795, 5.586, 20.841], [0.62, 2.794, 21.108], [-2.496, 6.506, 21.05], [-5.646, 3.846, 21.078], [-2.567, 3.307, 21.038], [0.634, 5.96, 21.016]]}}], "notes_on_the_results": {"why_null": "Values of rough_electron_barrier_at_the_opposite_face_eV that aren't known to be sound are left out.", "notes": ["the search could add or remove atoms at the chemical potentials given, as if from a reservoir, and the interface energy includes what that gained; had the two crystals been their only source, with pure elements left over, the same cells would give 1.86 J/m², or less if those elements reacted in turn", "the bulk lattices, and any relaxation that isn't's, with its printed forces, are from older builds, which hold a lanthanide's 4f shell in the core by other PAW files: pslibrary's, with an added f projector"]}, "run_times": ["structure search with the learned potential PET-MAD, 4 runs (125 to 192 atoms): 402 to 967 s each on 16 vCPUs (AMD EPYC, Intel Xeon).", "r²SCAN relaxation in our DFT code, 2 runs (154 to 163 atoms): 288 to 383 s each on 16 vCPUs (Intel Xeon).", "r²SCAN single point of a contact's cell in our DFT code, 2 runs (154 to 163 atoms): 56 to 61 s each on 32 vCPUs (AMD EPYC).", "r²SCAN single point of the bulk semiconductor in our DFT code (4 atoms): 3 s on 16 vCPUs (AMD EPYC).", "r²SCAN single points of the bulk references in our DFT code, 2 runs (3 to 4 atoms): 4 to 5 s each on 8 vCPUs (AMD EPYC).", "r²SCAN single points of the bulk references in our DFT code, 3 runs (2 to 4 atoms): 5 to 7 s each on 16 vCPUs (AMD EPYC, Intel Xeon)."]}